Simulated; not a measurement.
{"material": "amorphous Ge₂₅Te₄₀Se₃₅", "nominal_atomic_percent": {"Ge": 25.0, "Se": 35.0, "Te": 40.0}, "how_its_cells_were_made": "A learned potential (a NEP) cooled 6 melts of about 100 atoms (starting temperature 1200 K) at 0.7 K/ps, under 0.3 GPa, and another, PET-MAD, annealed them. VASP, in r²SCAN+rVV10 without spin, then relaxed each glass's atoms and volume at 0 K. The melts were cooled under a load, which was chosen to bring six trial glasses near their measured densities. So fast a quench leaves more disorder than a real glass has, and the composition may really crystallise or unmix.", "cell": "Number 3 of 6. One cell's values scatter about the glass's.", "atoms_in_the_cell": {"Ge": 25, "Se": 35, "Te": 40}, "structure": {"method": "A learned potential's quench, last relaxed in r²SCAN+rVV10 by our DFT code.", "cubic_cell_side_angstrom": 14.821, "positions_angstrom": {"Ge": [[6.14, 3.65, 5.88], [8.08, 1.74, 12.78], [12.6, 12.89, 1.5], [0.29, 9.95, 1.36], [11.0, 14.18, 7.3], [2.9, 13.12, 0.51], [11.79, 6.98, 8.08], [13.85, 3.74, 3.46], [9.93, 0.34, 0.78], [1.01, 4.6, 5.67], [0.35, 5.81, 0.34], [3.07, 1.06, 13.61], [9.57, 3.96, 0.52], [10.23, 2.1, 9.83], [3.41, 12.38, 4.76], [8.11, 5.82, 3.57], [4.1, 5.26, 14.49], [10.17, 10.03, 9.01], [13.05, 4.44, 9.18], [6.68, 2.33, 9.51], [5.54, 0.2, 6.57], [11.93, 0.65, 3.87], [9.62, 10.72, 2.56], [1.67, 14.61, 10.5], [2.12, 14.43, 7.32]], "Se": [[9.61, 7.85, 8.17], [11.7, 3.0, 4.11], [5.95, 1.91, 11.73], [9.6, 0.46, 11.42], [8.13, 3.71, 2.42], [12.97, 6.64, 10.13], [14.08, 11.72, 0.08], [7.86, 5.29, 5.89], [13.65, 0.07, 2.34], [7.71, 0.39, 14.74], [12.39, 2.73, 10.68], [5.27, 12.68, 6.27], [11.72, 13.29, 9.35], [14.23, 5.87, 4.47], [2.44, 1.82, 11.44], [0.75, 2.5, 4.6], [11.19, 2.25, 0.29], [14.2, 3.75, 1.12], [8.59, 3.79, 9.65], [0.34, 9.3, 11.78], [4.49, 13.94, 13.71], [11.79, 11.52, 3.23], [6.67, 0.11, 8.68], [3.29, 13.48, 9.16], [9.76, 14.77, 3.15], [12.81, 14.32, 5.75], [0.86, 12.94, 11.98], [11.67, 4.75, 7.29], [1.3, 12.86, 5.77], [3.43, 1.24, 6.22], [8.38, 4.04, 13.29], [11.09, 13.38, 14.58], [10.9, 5.92, 0.66], [12.89, 8.54, 6.64], [10.2, 1.58, 7.54]], "Te": [[8.2, 11.18, 13.78], [1.59, 6.86, 8.91], [2.58, 8.61, 12.82], [6.12, 11.09, 0.74], [3.96, 13.99, 2.76], [0.07, 0.59, 8.57], [12.42, 11.05, 8.15], [9.51, 7.43, 12.17], [6.32, 8.63, 12.37], [8.13, 11.58, 8.43], [4.02, 9.6, 8.88], [10.71, 9.83, 11.59], [4.4, 4.13, 4.03], [6.18, 9.48, 5.23], [3.29, 5.92, 5.78], [5.8, 6.46, 10.78], [1.13, 11.06, 10.11], [0.96, 14.76, 14.6], [9.25, 12.63, 6.14], [2.75, 10.43, 0.37], [2.59, 6.37, 1.51], [3.2, 5.7, 11.92], [6.29, 7.54, 2.67], [5.78, 7.92, 7.5], [9.59, 9.25, 0.39], [5.03, 3.92, 8.3], [13.76, 8.03, 0.2], [0.83, 4.15, 8.44], [9.69, 9.27, 4.78], [7.51, 12.34, 2.76], [4.48, 2.72, 0.21], [10.51, 6.85, 3.85], [6.43, 6.38, 0.08], [0.46, 4.75, 12.83], [7.16, 1.42, 4.99], [3.41, 9.79, 4.4], [0.32, 10.31, 3.87], [11.74, 5.93, 13.05], [0.69, 8.24, 6.67], [5.67, 10.84, 10.67]]}}, "density": {"method": "The volume that VASP's r²SCAN+rVV10 gave after the learned potential's quench.", "known_error": "It was about 4% under the measured density in 32 chalcogenide glasses and films.", "g_per_cm3": 4.94}, "thermal_conductivity": {"method": "Calculated by the harmonic theory of Allen and Feldman, in r²SCAN+rVV10 without spin, by our plane-wave PAW DFT code. That relaxed the cell's atoms again at its volume, to 0.003 eV/Å, and found its force constants by perturbation theory, at 300 eV and Γ. They were interpolated to 4×4×4 wavevectors, with the long-ranged forces of the Born charges. A mode's diffusivity sums its couplings to the others by the heat flux, and we gave that sum's delta function a Gaussian's standard deviation of 0.32 meV, which is four spacings of the lower half of the modes. The modes have Bose–Einstein statistics, and the structure is frozen at every temperature. Anharmonicity, the long free paths of sound waves, any electrons' heat and a film's interfaces are left out.", "known_error": "It usually reads low, and it failed its check on changes. For about 35 chalcogenide glasses and films at room temperature, it gave a median of about 0.75 of the measured value, and 0.6 to 1.15 for eight in ten. Most bulk selenides read about 0.7, as did Ge₂Sb₂Te₅, the best-measured film, while one laboratory's films and two Te-rich glasses mostly read high. It followed the changes among bulk Ge–Ga–Se glasses, but among like tellurides it did worse than assuming none. Other temperatures are unchecked, and many such glasses soften or crystallise below 600 K.", "at_300_k_w_per_m_k": 0.141, "along_x_y_and_z_at_300_k_w_per_m_k": [0.125, 0.143, 0.154], "by_temperature_w_per_m_k": {"100 K": 0.13, "150 K": 0.136, "200 K": 0.139, "250 K": 0.14, "300 K": 0.141, "400 K": 0.142, "500 K": 0.142, "600 K": 0.142}}, "dielectric_response": {"method": "Perturbation theory in r²SCAN+rVV10 by our DFT code, on one shifted k-point, with the ions' part from the harmonic modes at Γ. One soft mode can dominate that part in a cell.", "known_error": "These weren't checked against measurements, and defect levels in a quenched cell's gap can inflate them. In 99 chalcogenide cells the electronic constant was a median 6% above that of a method in VASP, and the static one 9%. In this cell, the program warned that the k-points may be too few for this response.", "electronic_dielectric_constant": 11.1, "static_dielectric_constant": 18.3, "mean_born_charges_e": {"Ge": 2.55, "Se": -1.41, "Te": -0.36}}, "run_times": ["r²SCAN+rVV10 relaxation, perturbation theory with a field and Allen–Feldman sums in our DFT code (100 atoms): 2,541 s on 16 vCPUs (AMD EPYC)."]}